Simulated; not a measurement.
{"formula": "K3Ce2YO6", "space_group": "C2/m", "property": "effective masses", "method": {"name": "r²SCAN+U without spin–orbit coupling or phonons, as the bare bands' conductivity masses, averaged over each edge's carriers at 300 K", "program": "The DFT code and BoltzTraP2 26.3.1"}, "notes": ["A carrier's mass is the harmonic mean over directions.", "The distance to the next band is the least at one k-point, among the states within 0.1 eV of the edge.", "The moments are held in their order, which a real crystal may have lost at 300 K. Another order, even of nearly the same energy, can halve or double a heavy mass.", "Values are capped at 50 mₑ. A heavier mass is only rough, and the interpolation's noise can make it far too light.", "These masses can depend strongly on the U, and with the same U two codes differed by a quarter in one of our tests. Real carriers in such a crystal may hop as small polarons, which are left out.", "Coordinates of k are in the reciprocal axes of the conventional cell.", "The remaining notes are on the crystal's structure and ground state.", "In our tests on UO₂, CeO₂ and CeF₃, the gap in r²SCAN+U was about 1 to 3 eV too narrow (against the measured gaps in Chen and Kaltsoyannis, J. Phys. Chem. C 126, 11426, 2022; Lukens et al., Chemical Science, 2023; and Itoh et al., Journal of Luminescence, 2009).", "r²SCAN+U can choose the wrong magnetic order, or give one to a crystal that really has none."], "caution": "Some of these results are doubtful; see the notes after them.", "values": {"electron_mass_mₑ": 0.82, "electron_masses_by_direction_mₑ": {"at 10° from the normal to the ab plane": 0.7, "along b": 0.9, "at 10° from a": 0.91}, "electron_density_of_states_mass_mₑ": 1.5, "effective_density_of_conduction_states_at_300_K_per_cm3": 4.7e+19, "conduction_bottom_at": "zone-boundary point k = (0, 1, 0)", "distance_to_the_next_conduction_band_of_its_spin_eV": 0.51, "hole_mass_mₑ": "over 50", "hole_masses_by_direction_mₑ": {"at 8° from the normal to the ab plane": "over 50", "at 8° from a": "over 50", "along b": "over 50"}, "hole_density_of_states_mass_mₑ": 33, "effective_density_of_valence_states_at_300_K_per_cm3": 4.8e+21, "valence_top_at": "Γ", "distance_to_the_next_valence_band_of_its_spin_eV": 2.97}, "structure": {"cell": {"a": 6.222, "b": 10.776, "c": 6.545, "beta": 108.47}, "sites": [["K", "2a", 0, 0, 0], ["K", "4g", 0, 0.3354, 0], ["Ce", "4h", 0, 0.1668, 0.5], ["Y", "2d", 0, 0.5, 0.5], ["O", "4i", 0.2419, 0, 0.6898], ["O", "8j", 0.2241, 0.3393, 0.6902]], "relaxed_in": "r²SCAN+U (U = 1 eV on Ce)", "starting_structure": "a calculated one from the Alexandria database"}, "ground_state": {"method": "r²SCAN+U", "program": "dft", "energy_above_hull_meV_per_atom": 6, "magnetic_order": "antiferromagnetic"}, "notes_on_the_results": {"notes": ["The valence band comes within 0.02 eV of its top at the zone-boundary point k = (0, 1, 0) too.", "Holes, whose edge lies at Γ: 120 mₑ at 8° from the normal to the ab plane, 430 at 8° from a and 1200 along b, with a harmonic mean of 270. Their band comes within 0.02 eV of that edge at the zone-boundary point k = (0, 1, 0), where the gap counts as direct. Their density-of-states mass, with all bands and valleys, is 33.1 mₑ. At the edge's own wavevector, the next band of its spin lies 2.99 eV lower. Among the states within 0.1 eV of the edge, that vertical distance falls to about 2.97 eV.", "The gap of these bands, 1.35 eV, is well under HSE06's, 2.83, so their edges may be other states than the real ones, or have other shapes.", "The conduction band may be cerium's 4f, which r²SCAN misplaces."], "on_the_method": {"known_error": "We have no test on magnets or on bands as narrow as its holes', whose masses depend strongly on the functional and the U, and whose real carriers often hop as small polarons."}}, "run_times": {"this_property": ["r²SCAN+U single point with band energies, 5 runs (12 atoms, 192 k-points, spin-polarised): from 1.7 min (bands at 265 k-points) to 3.4 min (bands at 320 k-points) on 16 vCPUs (Intel Xeon), summing to 11 min.", "BoltzTraP2, band interpolation and Boltzmann transport (12 atoms, 6 bands, 607 irreducible k-points): 8 s on 4 vCPUs (AMD EPYC).", "Together these used 2.9 vCPU-hours."]}}